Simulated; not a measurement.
{"formula": "NaZnSb", "space_group": "P4/nmm", "property": "orbital make-up of the electronic states", "method": {"name": "r²SCAN, with Löwdin's projections of the states", "program": "our DFT code", "known_error": "In our tests on 61 crystals, our DFT code and VASP agreed within 0.05 eV on a centre and 1 point on a share nine times in ten, but another choice of orbitals often changes a share by 10 to 60% of itself, and typically moves a centre by 0.1 eV, or by 0.3 for an early metal's d and 0.7 for a metal's p."}, "notes": ["Our DFT code projects the states on free atoms' orbitals, made orthogonal by Löwdin's method, and our own script averages over energy, so counts and shares are approximate.", "A shell's centre is the mean energy of the middle 80% of its filled states, over all its element's atoms, and its marks are the means around their 10% and 90% points. Its count includes its share of the bonds, so a formally empty shell has one too.", "In our tests against measurement (in arXiv:1505.05245 and arXiv:2007.11150), r²SCAN put the d states of Zn and Cd 1.6 to 3.2 eV too high.", "Energies are from the Fermi level, and states are counted down to −17 eV. A shell may have gaps between its marks, so its centre is a mean and needn't be a level. Weight in a distant band can pull a mark far out, and the centre too.", "Densities of states are of both spins, and are converged to about 5%, except beside narrow peaks and in dips. Those at the Fermi level are averaged over about 0.1 eV, so beside a steep edge they take in its tail.", "The rest of the states lies in shells that aren't named, such as most elements' outer s, or in no orbital, as between the atoms. Most metals' empty p shells aren't projected on, so their neighbours' counts and shares take in part of that weight.", "These states are calculated without spin–orbit coupling, which would split Sb 5p.", "The remaining notes are on the crystal's structure and ground state.", "A real form can lie above another if it is made at high pressure or temperature. DFT can also misrank two forms, as r²SCAN puts rutile above anatase, and hcp Co above bcc."], "caution": "The crystal's structure or ground state is in some doubt; see the notes after the results.", "structure": {"origin_choice": 2, "cell": {"a": 4.42, "c": 7.443}, "sites": [["Na", "2c", 0.25, 0.25, 0.3434], ["Zn", "2a", 0.75, 0.25, 0], ["Sb", "2c", 0.25, 0.25, 0.7778]], "relaxed_in": "r²SCAN", "starting_structure": "a measured one from the Crystallography Open Database"}, "values": {"filled_shells": {"Zn 3d": {"electrons_per_atom": 10.0, "centre_eV": -7.64, "lower_mark_eV": -7.8, "upper_mark_eV": -7.4}, "Sb 5s": {"electrons_per_atom": 1.8, "centre_eV": -9.33, "lower_mark_eV": -10.5, "upper_mark_eV": -5.2}, "Sb 5p": {"electrons_per_atom": 4.6, "centre_eV": -2.51, "lower_mark_eV": -5.1, "upper_mark_eV": -0.8}}, "states_at_the_fermi_level_per_eV_per_atom": 0.08, "mean_states_per_eV_per_atom_in_ranges_from_the_fermi_level": {"−1.5 to 0 eV": 0.3, "−0.3 to 0 eV": 0.16, "0 to 0.3 eV": 0.032, "0 to 1.5 eV": 0.11}, "shares_at_the_fermi_level_percent": {"Sb 5p": 71, "Zn 3d": 2, "the rest": 27}, "states_at_the_fermi_level_per_eV_per_atom_of_its_element": {"Zn 3d": 0.005, "Sb 5s": 0.0, "Sb 5p": 0.17}}, "ground_state": {"method": "r²SCAN", "program": "our DFT code", "energy_above_hull_meV_per_atom": 9, "magnetic_order": "none"}, "notes_on_the_results": {"notes": ["Within 1.5 eV of the Fermi level the density of states, per eV and atom and averaged over about 0.1 eV, is highest (0.52) at the lower end of that range. Within 1.5 eV of the Fermi level it is lowest (0.029) at +0.25 eV.", "The remaining notes are on the crystal's structure and ground state.", "The crystal lies 9 meV per atom above another structure of this formula, one built by analogy with a form of NaCdSb, in space group Pnma."]}, "run_times": {"this_property": ["Our DFT code, r²SCAN single point with density of states (6 atoms, 320 k-points, 2,025-point k-mesh for the density of states): 24 s on 4 vCPUs (AMD EPYC)."]}}